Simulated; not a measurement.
{"formula": "Sc4Zn3Ga", "space_group": "R-3m", "property": "magnetic ground state among collinear orders", "method": {"name": "r²SCAN", "program": "dft", "known_error": "On metals with no moment on V to Ni or in an f shell in our tests, it told rightly whether a magnet has a net moment or is an antiferromagnet in 4 of 7, gave moments to 7 of 18 that have no magnetic order, and made weak magnets' moments several times too large. Its competing phases and elements may have used any of our builds. Put on one zero, their energies agreed within 0.13 meV per atom in nine of ten, but about one magnetic run in fifty ended in another state."}, "structure": {"cell": {"a": 4.71, "c": 23.101}, "sites": [["Sc", "6c", 0, 0, 0.1248], ["Sc", "6c", 0, 0, 0.3749], ["Zn", "3a", 0, 0, 0], ["Zn", "6c", 0, 0, 0.2521], ["Ga", "3b", 0, 0, 0.5]], "relaxed_in": "r²SCAN", "starting_structure": "a calculated one from the Alexandria database"}, "values": {"magnetic_order": "none", "kind_of_order_is_decided_in_this_method": true, "net_moment_μB_per_formula_unit": 0.0}, "ground_state": {"method": "r²SCAN", "program": "dft", "energy_above_hull_meV_per_atom": 0}, "notes_on_the_results": {"notes": ["No lower state came from starting with parallel or opposed spins."]}}